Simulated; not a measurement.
{"formula": "Rb3CuNi2F9", "space_group": "C2/m", "property": "effective masses", "method": {"name": "r²SCAN+U without spin–orbit coupling or phonons, as the bare bands' conductivity masses, averaged over each edge's carriers at 300 K", "program": "The DFT code and BoltzTraP2 26.3.1"}, "notes": ["A carrier's mass is the harmonic mean over directions.", "The distance to the next band is the least at one k-point, among the states within 0.1 eV of the edge.", "The moments are held in their order, which a real crystal may have lost at 300 K. Another order, even of nearly the same energy, can halve or double a heavy mass.", "Values are capped at 50 mₑ. A heavier mass is only rough, and the interpolation's noise can make it far too light.", "These masses can depend strongly on the U, and with the same U two codes differed by a quarter in one of our tests. Real carriers in such a crystal may hop as small polarons, which are left out.", "The remaining notes are on the crystal's structure and ground state.", "r²SCAN+U can choose the wrong magnetic order, or give one to a crystal that really has none."], "caution": "Some of these results are doubtful; see the notes after them.", "values": {"electron_mass_mₑ": 4.4, "electron_masses_by_direction_mₑ": {"along b": 1.9, "along c": 6.3, "normal to the bc plane": "over 50"}, "electron_density_of_states_mass_mₑ": 4.9, "effective_density_of_conduction_states_at_300_K_per_cm3": 2.7e+20, "distance_to_the_next_conduction_band_of_its_spin_eV": 2.53, "hole_mass_mₑ": 33, "hole_masses_by_direction_mₑ": {"at 2° from [10−1]": 22, "along b": 28, "at 18° from [101]": "over 50"}, "hole_density_of_states_mass_mₑ": 15, "effective_density_of_valence_states_at_300_K_per_cm3": 1.5e+21, "distance_to_the_next_valence_band_of_its_spin_eV": 0.43}, "structure": {"cell": {"a": 10.179, "b": 5.683, "c": 7.091, "beta": 92.74}, "sites": [["Rb", "2a", 0, 0, 0], ["Rb", "4i", 0.3301, 0, 0.6665], ["Cu", "2c", 0, 0, 0.5], ["Ni", "4i", 0.3372, 0, 0.1649], ["F", "2b", 0, 0.5, 0], ["F", "4e", 0.25, 0.25, 0], ["F", "4i", 0.1837, 0, 0.3237], ["F", "8j", 0.0762, 0.2435, 0.6647]], "relaxed_in": "r²SCAN+U (U = 2.4 eV on Ni)", "starting_structure": "a calculated one from the Alexandria database"}, "ground_state": {"method": "r²SCAN+U", "program": "dft", "energy_above_hull_meV_per_atom": 13, "magnetic_order": "antiferromagnetic"}, "notes_on_the_results": {"notes": ["Electrons: 1.95 mₑ along b, 6.30 along c and 420 normal to the bc plane, with a harmonic mean of 4.45. Their density-of-states mass, with all bands and valleys, is 4.90 mₑ. At the edge's own wavevector, the next band of its spin lies 2.60 eV higher. Among the states within 0.1 eV of the edge, that vertical distance falls to about 2.53 eV.", "Holes: 22.4 mₑ at 2° from [10−1], 28.2 along b and 110 at 18° from [101], with a harmonic mean of 33.5. Their density-of-states mass, with all bands and valleys, is 15.1 mₑ. At the edge's own wavevector, the next band of its spin lies 0.61 eV lower. Among the states within 0.1 eV of the edge, that vertical distance falls to about 0.43 eV.", "The gap of these bands, 1.31 eV, is well under HSE06's, 4.33, but HSE06 can overstate the gaps of such compounds, so either may be the nearer.", "The magnetic cell is twice as large as the crystal's primitive cell. That folds the bands, so the next band can be the same one, brought from another wavevector.", "The remaining notes are on the crystal's structure and ground state.", "The crystal's relaxation began in space group P-3m1 with 15 atoms in the primitive cell, and didn't keep that symmetry.", "The crystal has moments on Cu, which has no U, and in our tests on such compounds the gap in r²SCAN+U was typically a third of HSE06's."], "on_the_method": {"known_error": "We have no test on magnets or on bands as narrow as its electrons' and holes', whose masses depend strongly on the functional and the U, and whose real carriers often hop as small polarons."}}, "run_times": {"this_property": ["r²SCAN+U single point with band energies, 5 runs (30 atoms, 144 k-points, spin-polarised): from 59 s (bands at 39 k-points) to 7.5 min (bands at 320 k-points) on 16 vCPUs (Intel Xeon), summing to 19 min.", "BoltzTraP2, band interpolation and Boltzmann transport (30 atoms, 4 bands, 335 irreducible k-points): 3 s on 4 vCPUs (Intel Xeon).", "Together these used 4.9 vCPU-hours."]}}